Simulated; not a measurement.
{"defect": "interstitial O", "place": "5.5 Å into the amorphous Al₂O₃ from interface 1, monolayer MoS₂ under amorphous Al₂O₃", "stack": "amorphous Al₂O₃ on monolayer MoS₂", "series": ["interstitial O in a stack of amorphous Al₂O₃ on monolayer MoS₂, by its depth at interface 1, monolayer MoS₂ under amorphous Al₂O₃"], "model": "The clean cell has 210 atoms and is 12.7 × 11.0 Å in the plane. It repeats 6 Å of monolayer MoS₂ and 13 Å of amorphous Al₂O₃, with no vacuum. The periodic stack alternates unstrained monolayer MoS₂ with amorphous Al₂O₃, whose outermost O atoms are 11 Å apart, across van der Waals gaps. The oxide's faces have 2.9 hydroxyl groups per nm². The oxide was melted and quenched alone, between flat walls, on the learned potential NEP89, and then annealed on the learned potential PET-MAD, while a restraint kept the film from polarising along the normal. This one was chosen from 8 that r²SCAN+rVV10 relaxed, by their energies, gaps, built-in fields and odd coordinations. r²SCAN+rVV10 aged it by keeping whichever of 168 local disturbances lowered it, and relaxed its atoms and its period. It is one model of many possible local structures. The disorder of so small a cell leaves a built-in field of about 0.4 V/nm in the film, in HSE06, which shifts its levels with depth.", "method": "Plane-wave PAW DFT in our DFT code, with waves that fade out about a cutoff of 510 eV and end at 561, the one k-point (¼, ¼, ¼) and 0.01 eV of Gaussian smearing. The meta-GGA r²SCAN and the screened hybrid HSE06 each relaxed all the atoms, at a fixed lattice. In this stack r²SCAN has rVV10 and HSE06 has D3(BJ), and the others have no dispersion. In the model that corrects for periodic images, the sheet has its bulk crystal's permittivities over one layer's spacing, and a further 0.6 Å of vacuum, with smoothed edges, parts it from the insulator on each side. That width was fitted to the far atoms' potentials in 58 charged states of such stacks with glasses, and in five with h-BN. The learned potential PET-MAD, which knows no charge, relaxed 76 starts near this site and proposed 26 forms. Rough neutral single points, and then the relaxed states' orbitals, suggested which charges could be stable with the Fermi level between about -0.9 and 3.7 eV on HSE06's scale below. No charge past ±4 was tried, nor past ±2 in a cell that differs from the clean one only by an O atom or an added H. r²SCAN relaxed the likeliest forms, and some that were built by rule, with the charge +2, +1, 0, −1 or −2. In each charge that it held, it also relaxed any new form among the lowest two that another learned potential found from those forms and 32 or more distortions. That search had two rounds, whose starts and forms are counted together, repeats included. The second had more and other distortions, and handed up to twice as many forms to r²SCAN. HSE06 relaxed the lowest of them and further starts, with the charge +2, +1, 0, −1 or −2. Each charge's lowest state was then solved again, in every functional, with a free spin and a search for lower electronic states. A charge counts only if it stays at the defect. Its periodic images are removed by this study's own solution of Komsa and Pasquarello's model, with a Gaussian charge and a fitted dipole between layers of calculated permittivity, lined up at the far atoms. As a check, HSE06 relaxed each state again in a cell of twice the area, without that search. A layer's band edges are calculated apart, in the same functional on a k-mesh, and lined up by the potential at its inner atoms. They are the bulk material's, and lack a thin layer's confinement, though a monolayer's are those of the lone sheet. A crystal's have r²SCAN's shift from spin–orbit coupling, which nothing else has, and a glass's lie in the tails of its bands. No energy has vibrations or temperature.", "known_errors": "Against 10 measured levels of dangling bonds at Si and SiC under SiO₂, HSE06 was 0.58 eV off on average (28% of the gap). That failed our check, as it did no better between like cases than predicting no change. On Si its +1/0 levels were on average 0.31 eV too low (28%), and its 0/−1 levels 0.13 eV too high (12%). On SiC those of a C adatom over a second-layer C, which may not be the measured centre, were 2.01 eV too high (62%). Against 46 measured levels of main-group defects in bulk crystals, placed in the middle of such stacks' channels, HSE06 gave a value for 43, and was 0.13 eV off on average (7% of the gap). That missed our marks, but beat predicting no change between like cases. Against 24 measured levels of transition metals placed likewise, HSE06 was 0.18 eV off on average (13% of the gap). That passed our check. Against 9 measured levels in insulators, which are less surely assigned, HSE06 gave a value for 7, and was 0.54 eV off on average (8% of the insulator's calculated gap), mostly too low. That missed our marks, but beat predicting no change between like cases. Against 36 measured valence offsets at insulators, HSE06 was 0.73 eV off on average (36% of their size), mostly too low. That missed our marks, but beat predicting no change between like cases. HSE06's isotropic hyperfine couplings were a median of 22% from 9 measured ones. That missed our marks, but beat predicting no change between like cases. This stack's HSE06 barrier for holes from MoS₂ into amorphous Al₂O₃, as a mean over its interfaces, is 2.48 eV (75%) under one laboratory's measurement, which was probably on sapphire. A 4×4 k-mesh moved r²SCAN's formation energies of seven defects by up to 0.03 eV (about 1%) in a stack on Si that is 12 Å wide, and a Si vacancy's by 0.18 eV (about 5%) in one of 11 Å. The search for forms had one round unless the method says two, and it can miss a lower one, above all in a glass. After one round, a harder search put some charge over 0.1 eV lower in r²SCAN in 18 of 70 random defects, by 0.55 eV on average (19% of those formation energies) and up to 1.3. After two, a third round did so in 8 of 50 others, by 0.47 eV on average (23% of those formation energies) and up to 1.0. A state with fewer than two unpaired electrons had our DFT code's light search for lower electronic states, and its standard one lowered none of 180 such states. In 139 defects, VASP's r²SCAN levels on the same structures differed by 0.02 eV on average (0.8% of the first layer's HSE06 gap).", "notes": ["A cell of twice the area moves HSE06's energy of charge −2 by +0.18 eV, so the values aren't converged to better than that.", "The defect may have further levels in its own layer's wider gap, since a charge whose orbital lies in the bands of monolayer MoS₂ can't be kept on it here.", "A level within about 1 eV of an edge of amorphous Al₂O₃ may be that of a carrier which the glass traps by itself, beside the defect.", "In charge −1 it lies 5.1 Å into the amorphous Al₂O₃ from interface 2, monolayer MoS₂ over amorphous Al₂O₃.", "In charge −2 it lies 4.9 Å into the amorphous Al₂O₃ from interface 2, monolayer MoS₂ over amorphous Al₂O₃."], "conventions": "Edges, levels and orbitals count from each functional's own valence edge of monolayer MoS₂, where that layer comes nearest to the defect. A formation energy has the Fermi level there, and exchanges atoms with O₂ molecules. Atoms keep their numbers in the clean stack. The near atoms' places count from the defect's centre, with z across the layers. Each is at its periodic image nearest that, so a bond may cross the cell's edge. An IAO charge is an atom's charge in our DFT code's intrinsic atomic orbitals. A distortion leaves out any shift of the whole sheet against the film.", "band_edges_eV": {"HSE06": {"monolayer MoS₂": {"valence": 0.0, "conduction": 2.12}, "amorphous Al₂O₃": {"valence": -0.79, "conduction": 4.65}}, "HISS": {"monolayer MoS₂": {"valence": 0.0, "conduction": 2.14}, "amorphous Al₂O₃": {"valence": -1.31, "conduction": 5.2}}, "TASK": {"monolayer MoS₂": {"valence": 0.0, "conduction": 1.76}, "amorphous Al₂O₃": {"valence": -0.27, "conduction": 5.85}}, "r²SCAN": {"monolayer MoS₂": {"valence": 0.0, "conduction": 1.73}, "amorphous Al₂O₃": {"valence": -0.28, "conduction": 4.01}}}, "lowest held charges as the Fermi level rises through the gap of monolayer MoS₂": {"HSE06": ["+1", "0", "−2"], "HISS": ["+1", "0", "−2"], "TASK": ["0", "−1", "−2"], "r²SCAN": ["0", "−2"]}, "charge_transition_levels": [{"charges": "+1/0", "eV": {"HSE06": 0.12, "HISS": 0.19, "TASK": -0.52, "r²SCAN": -0.18}, "against monolayer MoS₂": {"in the gap": ["HSE06", "HISS"], "under the valence edge": ["TASK", "r²SCAN"]}, "in_HSE06": {"both_charges_can_be_the_lowest": true, "note": "The two charges differ in their bonds, so the distortion and any relaxation energy include that rebonding, which may have a barrier.", "from the edges of monolayer MoS₂, eV": {"over_valence": 0.12, "under_conduction": 2.0}, "from the edges of amorphous Al₂O₃, eV": {"over_valence": 0.9, "under_conduction": 4.54}, "at the fixed atoms of charge +1": {"vertical_level_eV": 1.92, "relaxation_energy_eV": 1.8}, "eV in a cell of twice the area": 0.15}}, {"charges": "0/−1", "eV": {"HSE06": 1.24, "HISS": 1.3, "TASK": 0.56, "r²SCAN": 0.73}, "against monolayer MoS₂": {"in the gap": ["HSE06", "HISS", "TASK", "r²SCAN"]}, "in_HSE06": {"both_charges_can_be_the_lowest": false, "mass_weighted_distortion_angstrom_root_u": 16.7, "note": "The two charges differ in their bonds, so the distortion and any relaxation energy include that rebonding, which may have a barrier.", "from the edges of monolayer MoS₂, eV": {"over_valence": 1.24, "under_conduction": 0.88}, "from the edges of amorphous Al₂O₃, eV": {"over_valence": 2.02, "under_conduction": 3.41}, "eV in a cell of twice the area": 1.24}}, {"charges": "0/−2", "eV": {"HSE06": 1.02, "HISS": 1.14, "TASK": 0.59, "r²SCAN": 0.66}, "against monolayer MoS₂": {"in the gap": ["HSE06", "HISS", "TASK", "r²SCAN"]}, "in_HSE06": {"both_charges_can_be_the_lowest": true, "mass_weighted_distortion_angstrom_root_u": 21.2, "note": "The two charges differ in their bonds, so the distortion and any relaxation energy include that rebonding, which may have a barrier.", "from the edges of monolayer MoS₂, eV": {"over_valence": 1.02, "under_conduction": 1.1}, "from the edges of amorphous Al₂O₃, eV": {"over_valence": 1.81, "under_conduction": 3.63}, "eV in a cell of twice the area": 1.1}}, {"charges": "−1/−2", "eV": {"HSE06": 0.81, "HISS": 0.98, "TASK": 0.62, "r²SCAN": 0.58}, "against monolayer MoS₂": {"in the gap": ["HSE06", "HISS", "TASK", "r²SCAN"]}, "in_HSE06": {"both_charges_can_be_the_lowest": false, "mass_weighted_distortion_angstrom_root_u": 9.8, "note": "The two charges differ in their bonds, so the distortion and any relaxation energy include that rebonding, which may have a barrier.", "from the edges of monolayer MoS₂, eV": {"over_valence": 0.81, "under_conduction": 1.31}, "from the edges of amorphous Al₂O₃, eV": {"over_valence": 1.59, "under_conduction": 3.84}, "eV in a cell of twice the area": 0.96}}], "U = E(q+1) + E(q−1) − 2E(q), in eV, by q": {"0": {"HSE06": 1.12, "HISS": 1.11, "TASK": 1.08, "r²SCAN": 0.91}, "−1": {"HSE06": -0.43, "HISS": -0.32, "TASK": 0.06, "r²SCAN": -0.15}}, "charge_states": [{"charge": "+1", "formation_energy_eV": {"HSE06": 0.23, "HISS": 0.3, "r²SCAN": 0.41}, "in_HSE06": {"net_spin_moment_mu_B": 1, "atoms": [{"atom": "O211", "bonds_angstrom": {"O135": 1.296, "Al76": 1.949, "Al103": 2.209}, "bond_angles_degrees": [104.5, 113.2, 121.6], "iao_charge": -0.11}, {"atom": "O135", "bonds_angstrom": {"O211": 1.296, "Al61": 1.905, "Al87": 2.287}, "bond_angles_degrees": [103.7, 113.8, 137.3], "iao_charge": -0.22, "iao_charge_in_the_clean_stack": -0.92}, {"atom": "Al108", "bonds_angstrom": {"O178": 1.713, "O183": 1.758, "O184": 1.844, "O137": 1.884, "O116": 1.904}, "iao_charge": 1.3, "iao_charge_in_the_clean_stack": 1.26}], "new_bonds_angstrom": {"Al76–O211": 1.95, "Al103–O211": 2.21, "O135–O211": 1.3}, "broken_bonds_angstrom": {"Al108–O135": 2.69}, "largest_move_of_a_host_atom_angstrom": {"within 5 Å": 0.52, "beyond": 0.25}, "hirshfeld_spins": {"O211": 0.5, "O135": 0.35}, "hyperfine_couplings_MHz": [{"atom": "O211", "isotope": "O-17", "isotropic": -52.6, "principal_values": [-249.8, 44.8, 47.1]}, {"atom": "O135", "isotope": "O-17", "isotropic": -37.8, "principal_values": [-172.3, 27.9, 31.1]}, {"atom": "O159", "isotope": "O-17", "isotropic": -19.3, "principal_values": [-45.6, -6.2, -6.1]}, {"atom": "O200", "isotope": "O-17", "isotropic": -2.5, "principal_values": [-6.0, -0.8, -0.7]}], "localised_orbitals": [{"eV": 1.04, "spin": "down", "filling": 0.0, "share_on_the_near_atoms": 0.95, "largest_shares": {"O211": 0.48, "O135": 0.34}}], "included_correction_for_periodic_images_eV": 0.15, "near_atoms_angstrom": {"O211": [-0.13, -0.03, 0.09], "O135": [-0.93, 0.99, 0.07], "Al76": [-0.6, -1.72, -0.76], "Al103": [1.89, 0.44, -0.69], "O159": [1.09, -1.05, -1.54], "O151": [0.35, 0.66, 2.36], "Al61": [-0.27, 2.11, 1.45], "O183": [1.04, 1.5, -1.82], "O182": [-1.87, -0.62, -1.68], "O116": [1.45, 2.2, 0.57], "O150": [0.56, -2.63, 0.47], "O111": [2.7, -0.21, 0.81], "O147": [-1.86, -2.2, 0.61], "Al66": [2.06, 0.37, 2.29], "Al87": [-2.94, 0.55, -0.92], "Al108": [0.59, 2.96, -0.95], "O181": [-3.25, 0.31, 0.83], "O184": [-0.69, 3.53, 0.24], "O137": [-0.69, 3.19, -2.31], "O178": [1.48, 4.31, -1.52]}}, "change of HSE06's formation energy in a cell of twice the area, eV": 0.0}, {"charge": "0", "formation_energy_eV": {"HSE06": 0.35, "HISS": 0.49, "r²SCAN": 0.23}, "in_HSE06": {"net_spin_moment_mu_B": 0, "atoms": [{"atom": "O211", "bonds_angstrom": {"O135": 1.425, "Al76": 1.886, "Al103": 1.935}, "bond_angles_degrees": [108.6, 112.5, 120.1], "iao_charge": -0.42}, {"atom": "Al73", "bonds_angstrom": {"O139": 1.806, "O177": 1.828, "O111": 1.842, "O120": 1.842, "O190": 2.029}, "iao_charge": 1.3, "iao_charge_in_the_clean_stack": 1.29}, {"atom": "O144", "bonds_angstrom": {"Al70": 1.699, "Al83": 1.712}, "bond_angles_degrees": [148.4], "iao_charge": -0.94, "iao_charge_in_the_clean_stack": -0.91}], "new_bonds_angstrom": {"Al65–O159": 2.18, "Al76–O211": 1.89, "Al103–O211": 1.93, "O135–O211": 1.43}, "broken_bonds_angstrom": {"Al73–O144": 2.77}, "largest_move_of_a_host_atom_angstrom": {"within 5 Å": 0.53, "beyond": 0.59}, "localised_orbitals": [{"eV": -0.83, "spin": "both", "filling": 1.0, "share_on_the_near_atoms": 0.6, "largest_shares": {"O211": 0.3, "O135": 0.14, "O159": 0.08}}], "included_correction_for_periodic_images_eV": 0.0, "near_atoms_angstrom": {"O211": [0.0, 0.0, 0.0], "O135": [-0.85, 1.14, -0.08], "Al76": [-0.58, -1.66, -0.69], "Al103": [1.78, 0.36, -0.66], "O159": [1.33, -1.29, -1.49], "O151": [0.3, 0.66, 2.41], "Al61": [-0.32, 2.06, 1.43], "O182": [-1.84, -0.62, -1.67], "O183": [1.11, 1.44, -1.89], "O116": [1.45, 2.19, 0.59], "O150": [0.55, -2.61, 0.51], "O111": [2.64, -0.3, 0.84], "O147": [-1.89, -2.2, 0.62], "Al87": [-2.78, 0.63, -0.87], "Al108": [0.55, 2.85, -0.94], "Al66": [2.0, 0.36, 2.28], "O181": [-3.19, 0.28, 0.85], "O190": [3.59, 0.88, -1.09], "O177": [3.75, -1.97, -0.72], "Al73": [4.35, -0.5, 0.18], "Al70": [4.5, -1.87, -2.32], "O139": [5.02, -1.42, 1.59], "Al83": [-5.68, -0.51, -0.71], "O120": [5.85, 0.57, 0.2], "O144": [6.04, -1.37, -1.83]}}, "change of HSE06's formation energy in a cell of twice the area, eV": 0.03, "higher_forms_without_the_electronic_search": {"r²SCAN": [{"eV_higher": 0.72, "net_spin_moment_mu_B": 0, "new_bonds_angstrom": {"Al60–O147": 2.2, "Al69–O156": 2.28, "Al79–O211": 1.87, "Al89–O211": 1.87, "O133–O211": 1.52}, "broken_bonds_angstrom": {"Al68–O133": 2.9, "Al100–O145": 2.58}}, {"eV_higher": 1.38, "net_spin_moment_mu_B": 0, "new_bonds_angstrom": {"Al60–O147": 2.16, "Al76–O211": 1.87, "Al79–O211": 1.91, "O147–O211": 1.47}, "broken_bonds_angstrom": {"Al76–O147": 2.59, "Al79–O147": 2.43, "Al100–O112": 2.81, "Al100–O145": 2.88}}, {"eV_higher": 1.48, "net_spin_moment_mu_B": 0, "new_bonds_angstrom": {"Al76–O211": 1.85, "O147–O211": 1.52}, "broken_bonds_angstrom": {"Al76–O147": 2.36}}, {"eV_higher": 1.52, "net_spin_moment_mu_B": 0, "new_bonds_angstrom": {"Al60–O147": 2.26, "Al62–O211": 1.87, "Al75–O211": 1.96, "O133–O211": 1.48}}, {"eV_higher": 2.09, "net_spin_moment_mu_B": 0, "new_bonds_angstrom": {"Al49–O129": 2.14, "Al62–O211": 1.95, "Al99–O135": 2.07, "O151–O211": 1.53}}]}}, {"charge": "−1", "formation_energy_eV": {"HSE06": 1.59, "HISS": 1.79, "r²SCAN": 0.97}, "in_HSE06": {"net_spin_moment_mu_B": 1, "atoms": [{"atom": "O211", "bonds_angstrom": {"Al79": 1.834, "Al89": 1.87}, "bond_angles_degrees": [105.2], "iao_charge": -0.47}, {"atom": "Al99", "bonds_angstrom": {"O154": 1.744, "O122": 1.763, "O129": 1.763, "O184": 1.782}, "bond_angles_degrees": [99.0, 100.6, 104.3, 114.6, 115.2, 119.0], "iao_charge": 1.35, "iao_charge_in_the_clean_stack": 1.33}, {"atom": "O137", "bonds_angstrom": {"Al108": 1.889, "Al105": 1.917, "Al64": 2.072, "Al102": 2.153}, "bond_angles_degrees": [87.3, 88.5, 89.1, 89.2, 135.0, 137.7], "iao_charge": -0.88, "iao_charge_in_the_clean_stack": -0.88}, {"atom": "Al100", "bonds_angstrom": {"O157": 1.746, "O170": 1.765, "O166": 1.783, "O112": 1.909}, "bond_angles_degrees": [85.1, 90.5, 107.1, 107.3, 122.7, 136.6], "iao_charge": 1.34, "iao_charge_in_the_clean_stack": 1.35}, {"atom": "O145", "bonds_angstrom": {"Al75": 1.839, "Al78": 1.906, "Al68": 1.918}, "bond_angles_degrees": [95.0, 109.0, 139.2], "iao_charge": -0.87, "iao_charge_in_the_clean_stack": -0.83}], "new_bonds_angstrom": {"Al69–O156": 2.13, "Al79–O211": 1.83, "Al89–O211": 1.87}, "broken_bonds_angstrom": {"Al99–O137": 2.45, "Al100–O145": 2.64}, "largest_move_of_a_host_atom_angstrom": {"within 5 Å": 0.47, "beyond": 0.52}, "hirshfeld_spins": {"O211": 0.79}, "hyperfine_couplings_MHz": [{"atom": "O211", "isotope": "O-17", "isotropic": -44.6, "principal_values": [-309.6, 87.5, 88.2]}, {"atom": "O138", "isotope": "O-17", "isotropic": -11.7, "principal_values": [-37.7, 1.4, 1.4]}, {"atom": "Al79", "isotope": "Al-27", "isotropic": -26.4, "principal_values": [-27.9, -27.6, -23.8]}, {"atom": "O128", "isotope": "O-17", "isotropic": -13.3, "principal_values": [-26.5, -6.7, -6.6]}], "localised_orbitals": [{"eV": 1.99, "spin": "down", "filling": 0.0, "share_on_the_near_atoms": 0.97, "largest_shares": {"O211": 0.77}}], "included_correction_for_periodic_images_eV": 0.1, "near_atoms_angstrom": {"O135": [-0.86, 1.36, -0.26], "Al76": [-0.54, -1.69, -0.76], "O159": [1.03, -0.84, -1.43], "Al103": [1.97, 0.63, -0.69], "O151": [0.28, 0.53, 2.21], "Al61": [-0.35, 2.01, 1.29], "O182": [-1.79, -0.6, -1.63], "O116": [1.48, 2.15, 0.51], "O150": [0.64, -2.68, 0.32], "Al87": [-2.53, 0.79, -0.81], "O147": [-1.76, -2.11, 0.66], "O111": [2.74, -0.17, 0.77], "O183": [1.26, 1.6, -2.0], "Al66": [2.02, 0.35, 2.23], "Al108": [0.42, 2.83, -1.01], "O181": [-3.16, 0.36, 0.83], "O211": [0.1, -2.24, 2.88], "Al79": [-0.59, -3.28, 1.53], "O184": [-0.67, 3.72, 0.19], "Al75": [-3.28, -1.36, 1.37], "Al105": [0.27, 1.77, -3.46], "O129": [-2.83, 2.47, -1.57], "O137": [-0.59, 3.22, -2.56], "Al99": [-2.15, 3.89, -0.79], "Al89": [-1.26, -2.14, 4.16], "Al64": [-2.4, 2.59, -3.33], "O112": [-2.07, -3.61, 3.05], "O122": [-3.32, 4.14, 0.5], "O145": [-4.51, -1.63, 2.71], "Al102": [1.04, 4.49, -3.17], "Al68": [-3.88, -0.78, 4.31], "O154": [-2.24, 5.35, -1.74], "O157": [-2.92, -2.16, 5.04], "Al100": [-3.57, -3.57, 4.23], "Al78": [6.34, -1.31, 3.06], "O166": [-2.82, -5.0, 4.99], "O170": [-5.3, -3.88, 4.12]}}, "change of HSE06's formation energy in a cell of twice the area, eV": 0.03}, {"charge": "−2", "formation_energy_eV": {"HSE06": 2.39, "HISS": 2.76, "r²SCAN": 1.55}, "in_HSE06": {"net_spin_moment_mu_B": 0, "atoms": [{"atom": "O211", "bonds_angstrom": {"Al79": 1.809, "Al89": 1.832, "Al95": 1.931}, "bond_angles_degrees": [97.1, 104.5, 157.7], "iao_charge": -0.91}, {"atom": "Al52", "bonds_angstrom": {"O159": 1.753, "O167": 1.779, "O127": 1.796, "O193": 1.806}, "bond_angles_degrees": [87.8, 94.4, 108.6, 109.2, 110.2, 137.6], "iao_charge": 1.35, "iao_charge_in_the_clean_stack": 1.33}, {"atom": "O163", "bonds_angstrom": {"Al70": 1.724, "Al97": 1.741}, "bond_angles_degrees": [115.8], "iao_charge": -0.95, "iao_charge_in_the_clean_stack": -0.89}, {"atom": "Al79", "bonds_angstrom": {"O150": 1.798, "O211": 1.809, "O128": 1.872, "O148": 1.969, "O147": 2.004}, "iao_charge": 1.3, "iao_charge_in_the_clean_stack": 1.31}, {"atom": "O112", "bonds_angstrom": {"Al100": 1.894, "Al89": 1.951, "Al107": 1.953, "Al93": 2.185}, "bond_angles_degrees": [90.4, 90.7, 91.4, 92.8, 103.4, 165.3], "iao_charge": -0.88, "iao_charge_in_the_clean_stack": -0.87}, {"atom": "Al99", "bonds_angstrom": {"O122": 1.738, "O154": 1.739, "O184": 1.772, "O129": 1.775}, "bond_angles_degrees": [101.5, 104.9, 106.8, 112.2, 112.6, 117.4], "iao_charge": 1.34, "iao_charge_in_the_clean_stack": 1.33}, {"atom": "O137", "bonds_angstrom": {"Al105": 1.909, "Al108": 1.918, "Al64": 1.969, "Al102": 2.167}, "bond_angles_degrees": [87.4, 88.6, 89.6, 91.6, 132.3, 140.3], "iao_charge": -0.89, "iao_charge_in_the_clean_stack": -0.88}, {"atom": "Al100", "bonds_angstrom": {"O157": 1.743, "O170": 1.749, "O166": 1.798, "O112": 1.894}, "bond_angles_degrees": [86.4, 89.0, 106.0, 109.4, 124.7, 134.5], "iao_charge": 1.34, "iao_charge_in_the_clean_stack": 1.35}], "new_bonds_angstrom": {"Al58–O141": 2.04, "Al64–O137": 1.97, "Al69–O156": 1.95, "Al75–O133": 1.98, "Al79–O211": 1.81, "Al89–O211": 1.83, "Al93–O112": 2.19, "Al95–O211": 1.93}, "broken_bonds_angstrom": {"Al52–O163": 2.99, "Al79–O112": 2.53, "Al99–O137": 2.64, "Al100–O145": 2.7, "Al107–O128": 2.84}, "largest_move_of_a_host_atom_angstrom": {"within 5 Å": 0.77, "beyond": 0.74}, "included_correction_for_periodic_images_eV": 0.52, "near_atoms_angstrom": {"O135": [-0.88, 1.44, -0.23], "Al76": [-0.53, -1.63, -0.69], "O159": [0.99, -0.77, -1.49], "Al103": [2.04, 0.69, -0.79], "O151": [0.25, 0.56, 2.23], "O182": [-1.8, -0.55, -1.58], "Al61": [-0.35, 2.06, 1.32], "O116": [1.47, 2.14, 0.49], "O150": [0.74, -2.52, 0.33], "Al87": [-2.53, 0.85, -0.75], "O147": [-1.69, -2.1, 0.72], "O111": [2.76, -0.15, 0.63], "O183": [1.24, 1.66, -2.01], "Al66": [2.0, 0.38, 2.07], "Al108": [0.4, 2.88, -1.0], "O181": [-3.15, 0.39, 0.88], "Al52": [1.13, -1.19, -3.19], "Al79": [-0.28, -3.18, 1.65], "O211": [0.17, -2.19, 3.09], "O184": [-0.65, 3.8, 0.22], "Al105": [0.3, 1.8, -3.47], "O129": [-2.83, 2.58, -1.5], "O127": [-0.5, -1.62, -3.8], "O137": [-0.58, 3.26, -2.61], "O193": [1.24, 0.33, -4.16], "Al99": [-2.19, 4.0, -0.65], "Al95": [1.32, -1.24, 4.33], "O167": [1.58, -2.9, -3.37], "Al64": [-2.34, 2.66, -3.26], "Al89": [-1.33, -2.21, 4.15], "O148": [-1.22, -4.68, 0.79], "O128": [0.63, -4.64, 2.39], "O163": [4.01, -0.46, -3.51], "Al97": [4.28, 1.19, -3.01], "O112": [-2.2, -3.69, 3.22], "Al70": [4.57, -1.67, -2.42], "O122": [-3.29, 4.27, 0.67], "Al102": [1.07, 4.53, -3.2], "O154": [-2.21, 5.43, -1.63], "Al93": [-2.8, -5.22, 1.78], "O157": [-2.99, -2.14, 5.09], "Al100": [-3.68, -3.58, 4.39], "Al107": [-1.37, -5.03, 4.38], "O166": [-3.0, -5.03, 5.21], "O170": [-5.4, -3.88, 4.23]}}, "change of HSE06's formation energy in a cell of twice the area, eV": 0.18, "higher_forms_without_the_electronic_search": {"r²SCAN": [{"eV_higher": 0.28, "net_spin_moment_mu_B": 0, "new_bonds_angstrom": {"Al60–O147": 2.27, "Al62–O211": 2.04, "Al64–O137": 2.0, "Al69–O156": 1.98, "Al79–O211": 1.78, "Al89–O211": 1.8, "Al93–O112": 2.22}, "broken_bonds_angstrom": {"Al62–O200": 2.83, "Al79–O112": 2.45, "Al99–O137": 2.62, "Al100–O145": 2.75, "Al107–O128": 2.59}}, {"eV_higher": 0.32, "net_spin_moment_mu_B": 0, "new_bonds_angstrom": {"Al66–O150": 2.05, "Al66–O211": 1.79, "Al69–O156": 2.05, "Al79–O211": 1.77, "Al89–O211": 1.82}, "broken_bonds_angstrom": {"Al66–O160": 3.39, "Al73–O144": 2.98, "Al99–O137": 2.49, "Al100–O145": 2.68}}, {"eV_higher": 0.35, "net_spin_moment_mu_B": 0, "new_bonds_angstrom": {"Al58–O141": 1.89, "Al64–O137": 1.98, "Al67–O173": 1.87, "Al69–O156": 1.95, "Al75–O133": 1.99, "Al79–O211": 1.81, "Al89–O211": 1.88, "Al93–O112": 2.17, "Al95–O211": 1.93, "Al106–O128": 2.03}, "broken_bonds_angstrom": {"Al52–O163": 2.91, "Al67–O128": 2.84, "Al74–O174": 2.33, "Al79–O112": 2.39, "Al99–O137": 2.61, "Al100–O145": 2.68}}]}}], "to_add_to_HSE06's_formation_energies_eV": {"with O from amorphous Al₂O₃ that is in equilibrium with the element Al": 5.04}, "charges_tried_and_not_held": {"HSE06": {"+2": "a hole lay in the stack's own filled states, wholly or in part"}, "r²SCAN": {"+2": "a hole lay in the stack's own filled states, wholly or in part"}}, "agreement_of_the_functionals": {"formation_energies_of_one_sign": "4 of 4"}, "run_times": ["r²SCAN relaxation in our DFT code (210 atoms): 71 s on 16 vCPUs (AMD EPYC).", "search of the defect's forms with the learned potential PET-MAD, 2 runs (211 atoms): 323 to 344 s each on 16 vCPUs (Intel Xeon).", "r²SCAN single point with a search for lower states in our DFT code (210 atoms): 210 s on 16 vCPUs (AMD EPYC).", "r²SCAN rough single points on the proposed forms in our DFT code, 5 runs (211 atoms): 25 to 132 s each on 16 vCPUs (AMD EPYC 9755, Intel Xeon 6975P-C).", "r²SCAN relaxation in our DFT code, 24 runs (210 to 211 atoms): 13 to 28 s each on one H100.", "relaxations with a learned potential, and not DFT, 7 runs (211 atoms): 9 to 22 s each on one shared H100.", "r²SCAN single point with a search for lower states in our DFT code, 4 runs (211 atoms): 13 to 18 s each on one H100.", "HSE06 relaxation in our DFT code (210 atoms): 489 s on 16 vCPUs (AMD EPYC).", "HSE06 single point with a search for lower states in our DFT code (210 atoms): 40 s on one H200.", "HSE06 relaxation in our DFT code, 9 runs (211 to 421 atoms): 21 to 92 s each on one H100.", "HSE06 single point with a search for lower states in our DFT code, 6 runs (211 atoms): 33 to 92 s each on one H100.", "HISS single point with a search for lower states in our DFT code, 4 runs (211 atoms): 49 to 58 s each on one H100.", "HISS single point with a search for lower states in our DFT code (210 atoms): 93 s on one H200.", "TASK single point with a search for lower states in our DFT code, 4 runs (211 atoms): 13 to 19 s each on one H100.", "TASK single point with a search for lower states in our DFT code (210 atoms): 315 s on 16 vCPUs (AMD EPYC).", "HSE06 relaxation in our DFT code (420 atoms): 94 s on one H200."]}